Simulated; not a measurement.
{"formula": "Y6Ag5Ga", "space_group": "Cmmm", "property": "plasma frequency and Fermi velocity", "method": {"name": "r²SCAN", "program": "The DFT code and BoltzTraP2 26.3.1", "known_error": "In our tests on 28 metals, its plasma frequencies missed the measured ones by 13% in the median and were mostly too high, most of all in the magnets Fe and FeSn, at 1.7 and 2.6 times the measured."}, "notes": ["BoltzTraP2 interpolated the bands from 2236 irreducible k-points. The sums over the Fermi surface are at 300 K, without spin–orbit coupling. The plasma frequency is Drude's, unscreened. All electrons are taken to have one mean free path λ, which isn't calculated. Correlations that make electrons heavier are left out."], "values": {"plasma_frequency_eV": 3.18, "rms_fermi_velocity_1e5_m_per_s": 3.95, "resistivity_times_mean_free_path_1e-16_ohm_m2": 20.6, "lowest_plasma_frequency_eV": 2.98, "highest_plasma_frequency_eV": 3.34, "resistivity_times_mean_free_path_along_best_axis_1e-16_ohm_m2": 18.9, "resistivity_times_mean_free_path_along_worst_axis_1e-16_ohm_m2": 23.3}, "structure": {"cell": {"a": 5.099, "b": 15.333, "c": 7.274}, "sites": [["Y", "4k", 0, 0, 0.2517], ["Y", "8n", 0, 0.3343, 0.2504], ["Ag", "2b", 0.5, 0, 0], ["Ag", "4i", 0, 0.1679, 0], ["Ag", "4j", 0, 0.1667, 0.5], ["Ga", "2c", 0.5, 0, 0.5]], "relaxed_in": "r²SCAN", "starting_structure": "a calculated one from the Alexandria database"}, "ground_state": {"method": "r²SCAN", "program": "dft", "energy_above_hull_meV_per_atom": 9, "magnetic_order": "none"}, "notes_on_the_results": {"notes": ["The plasma frequency is 3.34 eV along a, 3.22 along b and 2.98 along c, with a root mean square of 3.18. On their own k-mesh, these sums have 0.59 states per eV and atom at the Fermi level.", "The resistivity times λ is 18.9 × 10⁻¹⁶ Ω m² along a, 20.0 along b and 23.3 along c, with a harmonic mean of 20.6."]}, "run_times": {"this_property": ["r²SCAN single point with band energies, 11 runs (12 atoms, 160 k-points): from 8 s (bands at 60 k-points) to 36 s (bands at 746 k-points) on 16 vCPUs (AMD EPYC), summing to 4.5 min.", "BoltzTraP2, band interpolation and Boltzmann transport, 5 runs (12 atoms): from 2 s (8 bands, 136 irreducible k-points) to 20 s (9 bands, 2,236 irreducible k-points) on 4 vCPUs (AMD EPYC), summing to 35 s.", "Together these used 74 vCPU-minutes."]}}